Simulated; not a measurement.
{"formula": "CaCo6Ge6", "space_group": "Immm", "property": "relaxed structure and formation energy", "method": {"name": "r²SCAN", "program": "dft", "known_error": "On magnetic metals in our tests, it missed measured formation enthalpies by 0.08 eV per atom and volumes by 2% on average. Its competing phases and elements may have used any of our builds. Put on one zero, their energies agreed within 0.13 meV per atom in nine of ten, but about one magnetic run in fifty ended in another state."}, "notes": ["A learned potential took the relaxation's first steps, and DFT finished it. No distortion of lower symmetry was looked for, except any that an order of spins or orbitals brings, so the crystal may be unstable against one.", "The hull is built from a list of measured and predicted phases of these elements, in the same method. Most of those were relaxed by a learned potential and then loosely by DFT, which in a few left the potential's cell as it was.", "In our tests the cohesive energies of 22 transition metals missed by 0.4 eV per atom on average, and a compound carries its elements' errors in proportion.", "The states at the Fermi level are averaged over about 0.1 eV.", "A label such as Co1 counts that element's sites, in the structure's order.", "The formation energy is relative to fcc Ca, ferromagnetic fcc Co (lower in r²SCAN than its usual form) and diamond Ge.", "r²SCAN puts the magnetic metals Cr, Fe and Co too low in energy beside many of their compounds, so one that has been made can seem unstable, most of all where that element is among its competing phases. In our tests, the formation energies of CoSb, Co₂P, Zr₂Co, HfCo₂, FeGe, FeSi and Cr₃Si lay about 0.1 to 0.2 eV per atom above measured ones, but those of Pt's alloys with Cr or Fe (CrPt₃, FePt, FePt₃ and Fe₃Pt) lay about as far below.", "r²SCAN can give a metal moments that are too large, or that the real one lacks, and can choose the wrong order."], "structure": {"cell": {"a": 5.024, "b": 7.869, "c": 8.865}, "sites": [["Ca", "2a", 0, 0, 0], ["Co", "4h", 0, 0.2444, 0.5], ["Co", "8k", 0.25, 0.25, 0.25], ["Ge", "4g", 0, 0.345, 0], ["Ge", "4i", 0, 0, 0.3354], ["Ge", "4j", 0.5, 0, 0.1673]], "relaxed_in": "r²SCAN", "before_relaxation": {"source": "a calculated one from the Alexandria database", "space_group": "Immm", "cell": {"a": 5.103, "b": 7.818, "c": 8.825}, "sites": [["Ca", "2a", 0, 0, 0], ["Co", "4h", 0, 0.2468, 0.5], ["Co", "8k", 0.25, 0.25, 0.25], ["Ge", "4g", 0, 0.3437, 0], ["Ge", "4i", 0, 0, 0.3358], ["Ge", "4j", 0.5, 0, 0.1694]]}}, "values": {"formation_energy_eV_per_atom": -0.15, "energy_above_hull_meV_per_atom": 67, "cohesive_energy_eV_per_atom": 4.28, "band_gap_eV": 0.0, "states_at_fermi_level_per_eV_per_atom": 0.42, "unenhanced_sommerfeld_coefficient_mJ_per_K2_per_mol_of_atoms": 1.0, "density_g_per_cm3": 7.86, "volume_Å3_per_atom": 13.48, "magnetic_order": "antiferromagnetic", "kind_of_order_is_decided_in_this_method": true, "net_moment_μB_per_formula_unit": 0.0, "dimensions_of_bonding": 3, "is_polar": false, "nearest_neighbours_Å": {"Co–Ge": 2.41, "Ge–Ge": 2.44, "Ca–Ge": 2.71}, "neighbours": {"Ca": "8 Ge (2 at 2.71, 4 at 2.92 and 2 at 2.97 Å) and 12 Co at 3.22 Å", "Co1": "6 Ge (2 at 2.41, 2 at 2.50 and 2 at 2.61 Å), 4 Co at 2.55 Å and 2 Ca at 3.22 Å", "Co2": "6 Ge (4 at 2.45 and 2 at 2.65 Å), 4 Co (2 at 2.51 and 2 at 2.55 Å) and 2 Ca at 3.22 Å", "Ge1": "1 Ge at 2.44 Å, 6 Co (2 at 2.61 and 4 at 2.65 Å) and 1 Ca at 2.71 Å", "Ge2": "6 Co (2 at 2.41 and 4 at 2.45 Å), 3 Ge at 2.92 Å and 1 Ca at 2.97 Å", "Ge3": "6 Co (4 at 2.45 and 2 at 2.50 Å), 2 Ca at 2.92 Å and 3 Ge (2 at 2.92 and 1 at 2.97 Å)"}, "lowest_mixture_of_other_formulas": [{"formula": "CoGe", "space_group": "Pnma", "share_of_atoms": 0.615, "formation_energy_eV_per_atom": -0.104, "structure_is_by_analogy": true}, {"formula": "CaCo2Ge2", "space_group": "I4/mmm", "share_of_atoms": 0.385, "formation_energy_eV_per_atom": -0.398, "structure_is_from": "the Materials Project"}], "energy_above_that_mixture_meV_per_atom": 67}, "notes_on_the_results": {"notes": ["Another structure of this formula, one built by analogy in space group P6/mmm, lies 4 meV per atom above the crystal, which counts as a tie, and has nearly the same volume."]}, "run_times": {"relaxation_and_ground_state": ["The learned potential PET-OMat, first guess at the structure, which DFT may not use (13 atoms): 10 s on 4 vCPUs (AMD EPYC).", "r²SCAN single point, 5 runs (13 atoms): from 9 s (180 k-points, light settings) to 54 s (180 k-points, spin-polarised, light settings) on 4 vCPUs (AMD EPYC), summing to 1.8 min.", "r²SCAN single point, 18 runs (spin-polarised): from 11 s (26 atoms, 90 k-points, light settings) to 79 s (13 atoms, 180 k-points, light settings) on 16 vCPUs (AMD EPYC), summing to 9.0 min.", "r²SCAN relaxation, 9 runs: from 14 s (13 atoms, 256 k-points, 6 steps) to 68 s (13 atoms, 256 k-points, spin-polarised, 6 steps) on 16 vCPUs, summing to 7.0 min.", "r²SCAN single point (13 atoms, 180 k-points, spin-polarised, light settings): 3.6 min on 16 vCPUs (AMD EPYC).", "r²SCAN single point with band energies (26 atoms, 288 k-points, bands at 137 k-points, spin-polarised): 2.2 min on 16 vCPUs (AMD EPYC).", "Together these used 6.0 vCPU-hours."]}}